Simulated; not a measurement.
{"material": "amorphous La₂O₃", "defect": "interstitial C", "method": "These results are calculated by density functional theory, in the hybrid HSE06 unless a key names another functional. The film is modelled by 6 periodic cells, with no surface, which were chosen from 9 for a low energy and a wide gap. First the learned potential PET-MAD-S 1.6 quenched them from the melt at about 400 K/ps, with springs to keep hot anions from pairing. r²SCAN then aged each by keeping whichever of over 100 local disturbances lowered it, and r²SCAN+rVV10 relaxed it to zero stress. Plain r²SCAN then relaxed its atoms once more. Each site is a random hollow of a cell. The film only relaxes about the defect, and isn't melted or annealed with it, so an impurity that was there during growth may be bonded otherwise. The search can move the defect by a bond or more, and to another place at each charge. Our plane-wave PAW DFT code relaxed each charge at fixed volume and spin, first in r²SCAN (500 eV) from distorted starts and from the neighbouring charges' structures, and then in HSE06 (450 eV) from the best of those, at Γ. Spin–orbit coupling and zero-point motion are left out. Charged cells have Kumagai and Oba's correction, and vertical levels that of Gake et al., both in our own code, with the film's dielectric constants from perturbation theory in r²SCAN, at Γ in one to three of its cells.", "known_error": "In our tests, mostly on vacancies, H and main-group guests in oxides and nitrides, a site's thermodynamic level in HSE06 moved by 0.05 eV in VASP at the same structures (root mean square), by 0.2 in a cell four times as large, and by 0.2 with 60% more starts, which moved a mean of six sites by 0.1. Most hardly moved, and a few by 1 eV or more. Those starts moved HSE06's vertical levels by 0.4 eV, and formation energies in both HSE06 and r²SCAN by 0.2, apart from two sites in Si₃N₄. Where we compared them, HSE06's gaps of such cells lay from about 1.5 eV under measured ones (SiO₂ and AlN) to about 1 over (Nb₂O₅), so whether a level near an edge is in a real film's gap isn't settled.", "check_against_measurements": "In HSE06, eleven vertical levels in amorphous oxides were 0.9 eV from measured absorption, photoemission and detrapping energies (root mean square), which misses our bar of 0.6, though an absorption also has the attraction that these leave out. The error in a change was 1.2 eV, against 2.1 for predicting none. HSE06's thermodynamic levels in two silicate glasses failed against redox potentials in melts: under 80% of pairs were in order, and changes were worse than predicting none. A melt compensates each charge and these cells don't, and the errors follow the defect's charge, by about 1 eV for each unit.", "definitions": "A level is the Fermi level at which two relaxed charges are equal in energy, whatever barrier lies between them. A vertical level keeps the atoms of its first charge, and has no attraction between electron and hole. Each method's edges are its own highest filled and lowest empty levels of the same cell with nothing added. They can be tail states, and they and the film's own traps can lie on the miscoordinated atoms that a fast quench leaves. U is the level at which a charge gains an electron less that at which it loses one. It is given only at sites where every carrier is on or beside the defect, and the spin on the C changes in both steps with no bond between anions made or broken, so its mean needn't be the difference of the mean levels. A carrier counts as spread if under about half of it lies in a sphere of 15 atoms' volume. So small a cell can't hold a shallow, hydrogen-like state. A state with no unpaired electron is spin-restricted. Each method has its own state of each charge, which is the lowest that it found, except that one with a spread carrier has to be 0.7 eV lower to count, and one with a carrier trapped elsewhere 0.5 eV. Charges that weren't tried can be lower, as the film itself can trap further carriers. A bond is any contact within 0.45 Å of the covalent radii's sum that no third atom bridges at over 80°. Formation energies have the Fermi level at the method's own valence edge, and exchange atoms with graphite. They leave out what the glass itself gained, where undoing the defect shows a gain. If the C held all the change, its formal valence would be the charge. An atom's spin or share is that in its Voronoi cell.", "charges_tried": ["+4", "+3", "+2", "+1", "0", "−1", "−2", "−3", "−4"], "site": "6 of 6", "place_angstrom": [6.22, 0.12, 3.45], "the_host_cells_atoms_by_number_of_bonds_in_r2scan": {"La": {"5": 3, "6": 23, "7": 14, "8": 2}, "O": {"3": 3, "4": 44, "5": 16}}, "structure_before_relaxing_made_from_the_r2scan_host": {"lattice_angstrom": [[11.763, 0.133, 0.508], [0.148, 12.619, -0.641], [0.507, -0.644, 12.442]], "positions_angstrom": {"La1": [4.9, 6.65, 0.11], "La2": [3.25, 6.05, 3.95], "La3": [11.26, 0.66, 9.32], "La4": [10.27, 8.8, 2.62], "La5": [2.39, 3.33, 6.77], "La6": [8.41, 4.09, 10.87], "La7": [2.24, -0.14, 11.68], "La8": [8.56, 5.63, 2.0], "La9": [11.44, 1.19, 5.77], "La10": [11.15, 10.33, 11.17], "La11": [7.39, 9.09, 0.15], "La12": [10.57, 4.49, 8.13], "La13": [5.77, 4.69, 7.75], "La14": [5.37, 11.52, 13.13], "La15": [9.02, 0.75, 11.76], "La16": [5.88, 3.0, 1.33], "La17": [10.83, 2.67, 1.48], "La18": [8.22, 11.24, 5.18], "La19": [4.63, 0.29, 8.05], "La20": [3.09, 0.0, 4.68], "La21": [10.42, 10.08, 7.62], "La22": [5.29, 2.91, 4.64], "La23": [7.67, 7.21, 9.2], "La24": [2.41, 2.78, 2.23], "La25": [2.46, 9.59, 0.31], "La26": [1.73, 9.49, 4.25], "La27": [8.2, 12.56, 1.99], "La28": [4.46, 2.84, 10.71], "La29": [0.79, 7.15, 7.1], "La30": [11.17, 6.83, 11.3], "La31": [8.42, 7.64, 5.76], "La32": [1.03, 3.37, 10.28], "La33": [7.15, 10.84, 9.11], "La34": [8.69, 2.94, 4.54], "La35": [11.38, 5.59, 4.7], "La36": [5.13, 8.79, 6.54], "La37": [3.19, 6.36, 9.71], "La38": [1.31, 6.09, 0.81], "La39": [11.7, 11.97, 2.15], "La40": [7.97, 1.79, 7.76], "La41": [2.54, 10.24, 7.99], "La42": [5.28, 9.07, 2.79], "O43": [1.47, 4.91, 2.9], "O44": [10.33, 1.34, 3.71], "O45": [7.55, 0.8, 4.77], "O46": [3.27, 7.17, 1.8], "O47": [4.41, 1.22, 3.04], "O48": [1.11, 7.24, 4.57], "O49": [9.79, 9.48, 5.41], "O50": [9.73, 9.42, 0.28], "O51": [0.74, 4.85, 6.16], "O52": [6.69, 0.79, 0.65], "O53": [1.86, 7.25, 11.5], "O54": [3.02, 7.94, 7.86], "O55": [6.02, 2.31, 9.01], "O56": [9.95, 2.95, 6.5], "O57": [3.56, 10.74, 2.41], "O58": [0.97, 1.09, 1.41], "O59": [6.95, 3.37, 6.25], "O60": [11.13, 8.57, 9.47], "O61": [6.77, 7.31, 1.73], "O62": [8.06, 9.31, 7.71], "O63": [3.36, 11.28, 6.01], "O64": [6.32, 3.8, 12.03], "O65": [1.75, 2.03, 4.67], "O66": [10.68, 6.77, 1.2], "O67": [4.11, 1.57, 6.24], "O68": [8.5, 3.43, 0.53], "O69": [10.13, 4.22, 3.13], "O70": [8.18, 4.81, 8.68], "O71": [12.67, 11.51, 9.62], "O72": [6.72, 9.39, 4.86], "O73": [3.74, 2.07, 0.28], "O74": [3.93, 10.87, 11.56], "O75": [0.88, 9.51, 6.49], "O76": [3.46, 4.86, 11.63], "O77": [0.66, 9.4, 2.09], "O78": [10.22, 12.44, 6.68], "O79": [3.91, 8.33, 4.59], "O80": [7.13, 3.88, 3.13], "O81": [4.99, 10.53, 8.24], "O82": [4.28, 4.15, 2.76], "O83": [9.38, 6.87, 3.82], "O84": [7.45, 9.13, 10.51], "O85": [1.0, 11.84, 3.81], "O86": [10.2, 6.61, 6.96], "O87": [9.74, 0.25, 0.97], "O88": [6.65, 10.83, 1.75], "O89": [8.63, 6.46, 11.32], "O90": [9.62, 11.54, 9.63], "O91": [4.85, 8.98, 0.29], "O92": [0.86, 3.81, 0.19], "O93": [3.5, 4.12, 8.79], "O94": [6.42, 6.92, 7.04], "O95": [0.72, 11.12, -0.45], "O96": [9.54, 11.03, 2.99], "O97": [9.22, 2.01, 9.71], "O98": [11.63, 1.48, 11.48], "O99": [3.16, 1.04, 9.76], "O100": [0.98, 5.73, 9.03], "O101": [10.74, 4.51, 10.67], "O102": [6.94, -0.33, 7.74], "O103": [5.66, 6.17, 9.94], "O104": [4.16, 4.63, 5.79], "O105": [12.28, 2.61, 8.56], "C106": [6.22, 0.12, 3.45]}}, "gap_in_hse06_ev": 4.62, "gap_in_r2scan_ev": 3.64, "levels": [{"charges": "+4/+3", "above_valence_edge_in_hse06_ev": 3.81, "below_conduction_edge_in_hse06_ev": 0.81, "above_valence_edge_in_r2scan_ev": 2.98}, {"charges": "+3/+2", "above_valence_edge_in_hse06_ev": 1.91, "below_conduction_edge_in_hse06_ev": 2.71, "above_valence_edge_in_r2scan_ev": 1.2}, {"charges": "+2/+1", "above_valence_edge_in_hse06_ev": 3.74, "below_conduction_edge_in_hse06_ev": 0.89, "above_valence_edge_in_r2scan_ev": 2.88}, {"charges": "+1/0", "above_valence_edge_in_hse06_ev": 3.4, "below_conduction_edge_in_hse06_ev": 1.23, "above_valence_edge_in_r2scan_ev": 2.52, "notes_on_hse06": ["Here neither charge is the lowest anywhere in the gap."]}, {"charges": "0/−1", "above_valence_edge_in_hse06_ev": 3.32, "below_conduction_edge_in_hse06_ev": 1.3, "above_valence_edge_in_r2scan_ev": 2.6, "notes_on_hse06": ["Here neither charge is the lowest anywhere in the gap."]}, {"charges": "−1/−2", "above_valence_edge_in_hse06_ev": 3.54, "below_conduction_edge_in_hse06_ev": 1.09, "above_valence_edge_in_r2scan_ev": 2.81, "notes_on_hse06": ["Here neither charge is the lowest anywhere in the gap."]}, {"charges": "−2/−3", "above_valence_edge_in_hse06_ev": 3.35, "below_conduction_edge_in_hse06_ev": 1.28, "above_valence_edge_in_r2scan_ev": 2.59}, {"charges": "−3/−4", "above_valence_edge_in_hse06_ev": 3.71, "below_conduction_edge_in_hse06_ev": 0.91, "above_valence_edge_in_r2scan_ev": 3.0}, {"charges": "+4/+2", "above_valence_edge_in_hse06_ev": 2.86, "below_conduction_edge_in_hse06_ev": 1.76, "above_valence_edge_in_r2scan_ev": 2.09}, {"charges": "+2/0", "above_valence_edge_in_hse06_ev": 3.57, "below_conduction_edge_in_hse06_ev": 1.06, "above_valence_edge_in_r2scan_ev": 2.7}, {"charges": "+1/−1", "above_valence_edge_in_hse06_ev": 3.36, "below_conduction_edge_in_hse06_ev": 1.26, "above_valence_edge_in_r2scan_ev": 2.56, "notes_on_hse06": ["Here neither charge is the lowest anywhere in the gap."]}, {"charges": "−1/−3", "above_valence_edge_in_hse06_ev": 3.44, "below_conduction_edge_in_hse06_ev": 1.18, "above_valence_edge_in_r2scan_ev": 2.7}, {"charges": "+2/−3", "above_valence_edge_in_hse06_ev": 3.47, "below_conduction_edge_in_hse06_ev": 1.16, "above_valence_edge_in_r2scan_ev": 2.68}], "vertical_levels": [{"from_charge": "+3", "to_charge": "+4", "above_valence_edge_in_hse06_ev": 1.55, "below_conduction_edge_in_hse06_ev": 3.08}, {"from_charge": "+2", "to_charge": "+3", "above_valence_edge_in_hse06_ev": -0.19, "below_conduction_edge_in_hse06_ev": 4.81, "notes_on_hse06": ["Here it lies within the valence band."]}, {"from_charge": "+1", "to_charge": "+2", "above_valence_edge_in_hse06_ev": 2.35, "below_conduction_edge_in_hse06_ev": 2.27}, {"from_charge": "+1", "to_charge": "0", "above_valence_edge_in_hse06_ev": 4.87, "below_conduction_edge_in_hse06_ev": -0.25, "notes_on_hse06": ["Here it lies within the conduction band."]}, {"from_charge": "0", "to_charge": "+1", "above_valence_edge_in_hse06_ev": 1.33, "below_conduction_edge_in_hse06_ev": 3.3}, {"from_charge": "0", "to_charge": "−1", "above_valence_edge_in_hse06_ev": 4.25, "below_conduction_edge_in_hse06_ev": 0.38}, {"from_charge": "−1", "to_charge": "0", "above_valence_edge_in_hse06_ev": 2.32, "below_conduction_edge_in_hse06_ev": 2.31}, {"from_charge": "−1", "to_charge": "−2", "above_valence_edge_in_hse06_ev": 4.48, "below_conduction_edge_in_hse06_ev": 0.14}, {"from_charge": "−2", "to_charge": "−1", "above_valence_edge_in_hse06_ev": 2.59, "below_conduction_edge_in_hse06_ev": 2.03}, {"from_charge": "−3", "to_charge": "−2", "above_valence_edge_in_hse06_ev": 2.23, "below_conduction_edge_in_hse06_ev": 2.39}, {"from_charge": "−3", "to_charge": "−4", "above_valence_edge_in_hse06_ev": 4.53, "below_conduction_edge_in_hse06_ev": 0.1}, {"from_charge": "−4", "to_charge": "−3", "above_valence_edge_in_hse06_ev": 2.88, "below_conduction_edge_in_hse06_ev": 1.74}], "u_by_charge_in_hse06_ev": {"+3": -1.9, "+2": 1.83, "+1": -0.34, "0": -0.07, "−1": 0.21, "−2": -0.19, "−3": 0.37}, "states_in_hse06": [{"charge": "+4", "unpaired_electrons": 0, "lowest_of_the_charges_tried_at_fermi_levels": "below 2.86 eV", "formation_energy_in_r2scan_ev": -6.2, "correction_included_in_hse06_ev": 0.93, "bonds_of_the_added_C": "O at 1.26, O at 1.28, O at 1.30 Å", "unpaired_electrons_tried_in_either_method": [0], "starts": {"HSE06": 1, "r²SCAN": 15}, "largest_force_ev_per_angstrom": 0.052, "relaxed_positions_of_atoms_that_moved_over_0.15_angstrom": {"La1": [5.0, 6.55, 0.01], "La2": [3.25, 6.25, 3.7], "La3": [11.19, 0.44, 9.19], "La4": [10.26, 8.94, 2.87], "La6": [8.33, 3.96, 10.79], "La9": [11.48, 1.55, 5.76], "La10": [11.14, 10.39, 11.33], "La11": [7.65, 9.0, 0.1], "La12": [10.61, 4.66, 8.06], "La17": [10.75, 2.66, 1.34], "La18": [8.37, 11.17, 5.45], "La21": [10.39, 9.41, 7.97], "La22": [5.24, 3.32, 4.7], "La24": [2.3, 2.92, 2.12], "La25": [2.26, 9.62, 0.43], "La26": [1.67, 9.62, 4.4], "La27": [8.37, 12.14, 1.72], "La29": [1.23, 6.98, 6.83], "La30": [11.18, 6.63, 11.21], "La32": [0.94, 3.18, 10.13], "La33": [7.06, 10.75, 9.19], "La34": [8.67, 3.03, 4.38], "La35": [11.39, 5.51, 4.56], "La36": [5.18, 8.62, 6.62], "La38": [1.26, 6.14, 0.64], "La39": [11.72, 12.12, 2.32], "La42": [5.45, 9.33, 3.03], "O43": [1.48, 5.07, 2.72], "O45": [7.24, 0.8, 4.5], "O46": [3.28, 7.39, 1.5], "O47": [5.27, 0.94, 3.49], "O49": [9.8, 9.4, 5.64], "O50": [9.5, 10.16, 0.85], "O54": [3.17, 7.91, 7.91], "O55": [6.27, 2.67, 9.25], "O56": [10.19, 3.61, 5.97], "O57": [3.61, 10.87, 2.27], "O60": [10.29, 8.45, 10.19], "O61": [6.51, 7.64, 1.67], "O62": [7.98, 9.22, 7.86], "O63": [3.12, 11.48, 6.1], "O65": [1.93, 2.14, 4.46], "O66": [10.5, 7.06, 1.15], "O67": [4.15, 1.72, 6.24], "O69": [10.1, 4.3, 2.93], "O71": [12.72, 11.36, 9.77], "O72": [6.86, 9.17, 4.96], "O73": [3.86, 1.86, 0.63], "O74": [3.9, 10.65, 11.57], "O75": [0.87, 9.35, 6.68], "O77": [0.63, 9.56, 2.25], "O78": [10.03, 13.0, 6.45], "O80": [7.11, 4.12, 3.13], "O84": [7.06, 9.01, 10.69], "O85": [0.99, 12.02, 3.92], "O86": [10.39, 7.01, 7.38], "O88": [5.84, 11.9, 4.29], "O89": [8.48, 6.21, 11.53], "O91": [6.55, 10.7, 1.42], "O92": [0.77, 3.88, 0.04], "O94": [6.52, 6.85, 7.15], "O95": [0.7, 11.14, -0.25], "O96": [9.5, 11.14, 3.42], "O98": [11.67, 1.39, 11.32], "O99": [3.37, 0.89, 9.88], "O102": [6.94, -0.23, 7.93], "O104": [4.06, 4.92, 5.77], "O105": [12.22, 2.44, 8.29], "C106": [6.06, 0.33, 4.33]}}, {"charge": "+3", "unpaired_electrons": 1, "carriers": "on or beside the defect", "formation_energy_in_r2scan_ev": -3.22, "correction_included_in_hse06_ev": 0.46, "bonds_of_the_added_C": "O at 1.32, O at 1.36, O at 1.39, La at 2.69 Å", "atoms_with_most_spin": [{"atom": "C106", "spin": 0.52}, {"atom": "O88", "spin": 0.14, "from_the_added_atom_angstrom": 1.3, "bonds": "C at 1.32, La at 2.75, La at 2.79, La at 2.94 Å"}], "unpaired_electrons_tried_in_either_method": [1], "starts": {"HSE06": 2, "r²SCAN": 23}, "largest_force_ev_per_angstrom": 0.032, "relaxed_positions_of_atoms_that_moved_over_0.15_angstrom": {"La1": [5.01, 6.49, 0.02], "La2": [3.31, 6.21, 3.7], "La3": [11.16, 0.44, 9.18], "La4": [10.26, 8.95, 2.82], "La6": [8.39, 3.93, 10.83], "La8": [8.57, 5.8, 1.92], "La9": [11.48, 1.58, 5.76], "La10": [11.11, 10.38, 11.35], "La11": [7.63, 8.97, 0.01], "La12": [10.6, 4.65, 8.05], "La14": [5.3, 11.55, 12.95], "La16": [6.06, 2.94, 1.44], "La18": [8.33, 11.17, 5.4], "La21": [10.37, 9.41, 7.95], "La22": [5.21, 3.19, 4.69], "La24": [2.34, 2.88, 2.12], "La25": [2.24, 9.61, 0.43], "La26": [1.72, 9.61, 4.36], "La27": [8.22, 12.08, 1.73], "La29": [1.22, 7.0, 6.83], "La30": [11.21, 6.63, 11.2], "La32": [0.96, 3.15, 10.12], "La33": [7.06, 10.71, 9.17], "La34": [8.66, 3.12, 4.33], "La35": [11.42, 5.52, 4.54], "La36": [5.18, 8.63, 6.6], "La38": [1.27, 6.12, 0.65], "La39": [11.67, 12.14, 2.33], "La42": [5.46, 9.37, 2.97], "O43": [1.51, 5.03, 2.72], "O44": [10.33, 1.52, 3.71], "O45": [7.07, 1.39, 3.6], "O46": [3.3, 7.35, 1.5], "O47": [4.88, 1.0, 3.23], "O48": [1.22, 7.27, 4.45], "O49": [9.78, 9.41, 5.62], "O50": [9.45, 10.08, 0.83], "O52": [6.65, 0.69, 0.5], "O54": [3.17, 7.91, 7.88], "O55": [6.07, 2.43, 9.11], "O56": [10.17, 3.63, 5.97], "O60": [10.3, 8.45, 10.17], "O61": [6.54, 7.63, 1.63], "O62": [7.97, 9.19, 7.81], "O63": [3.19, 11.4, 6.06], "O65": [1.93, 2.16, 4.48], "O66": [10.59, 7.08, 1.14], "O69": [10.13, 4.35, 2.89], "O71": [12.68, 11.33, 9.74], "O72": [6.85, 9.22, 4.93], "O73": [3.79, 1.92, 0.46], "O74": [3.83, 10.64, 11.55], "O75": [0.87, 9.35, 6.65], "O77": [0.63, 9.56, 2.25], "O78": [10.01, 13.01, 6.45], "O80": [7.14, 4.34, 3.08], "O84": [7.03, 8.92, 10.56], "O85": [1.0, 12.03, 3.91], "O86": [10.3, 7.0, 7.39], "O88": [6.31, 12.06, 3.76], "O89": [8.53, 6.17, 11.5], "O91": [6.45, 10.62, 1.21], "O92": [0.78, 3.87, 0.03], "O94": [6.5, 6.81, 7.12], "O95": [0.65, 11.12, -0.24], "O96": [9.5, 11.18, 3.38], "O98": [11.68, 1.35, 11.33], "O99": [3.25, 0.92, 9.86], "O101": [10.73, 4.42, 10.55], "O104": [4.07, 4.84, 5.8], "O105": [12.18, 2.46, 8.31], "C106": [5.98, 0.69, 4.03]}}, {"charge": "+2", "unpaired_electrons": 0, "carriers": "on or beside the defect", "lowest_of_the_charges_tried_at_fermi_levels": "above 2.86 eV and below 3.47 eV", "formation_energy_in_r2scan_ev": -2.02, "correction_included_in_hse06_ev": 0.25, "bonds_of_the_added_C": "O at 1.27, O at 1.31 Å", "other_minima": [{"uncorrected_energy_over_this_in_hse06_ev": 0.13, "unpaired_electrons": 0}], "unpaired_electrons_tried_in_either_method": [0, 2], "starts": {"HSE06": 2, "r²SCAN": 52}, "largest_force_ev_per_angstrom": 0.015, "relaxed_positions_of_atoms_that_moved_over_0.15_angstrom": {"La1": [4.78, 6.1, 0.7], "La2": [3.13, 6.28, 3.97], "La4": [10.22, 8.93, 2.76], "La11": [7.39, 8.84, -0.02], "La14": [5.26, 11.69, 13.18], "La16": [6.11, 2.86, 1.38], "La18": [8.25, 11.11, 5.37], "La20": [3.1, 0.19, 4.68], "La22": [5.21, 3.24, 4.53], "La23": [7.67, 7.06, 9.09], "La24": [2.42, 2.9, 2.11], "La25": [2.28, 9.63, 0.44], "La26": [1.67, 9.65, 4.34], "La27": [8.21, 11.94, 1.55], "La30": [11.22, 6.72, 11.15], "La33": [7.05, 10.71, 9.15], "La36": [5.13, 8.59, 6.62], "La38": [1.17, 6.18, 0.77], "La39": [11.67, 12.13, 2.25], "La42": [5.34, 9.27, 2.98], "O43": [1.45, 5.06, 2.85], "O45": [7.01, 1.32, 3.54], "O46": [3.26, 7.51, 1.75], "O47": [4.21, 1.56, 3.0], "O50": [9.35, 9.91, 0.57], "O52": [6.68, 0.69, 0.5], "O59": [6.91, 3.29, 6.08], "O61": [6.51, 7.47, 1.67], "O63": [3.19, 11.51, 6.06], "O64": [6.36, 3.62, 12.06], "O66": [10.59, 7.0, 1.13], "O67": [4.16, 1.76, 6.19], "O70": [8.16, 4.62, 8.64], "O72": [6.74, 9.25, 4.9], "O74": [3.92, 10.73, 11.7], "O77": [0.59, 9.53, 2.18], "O79": [3.84, 8.47, 4.66], "O80": [7.13, 4.18, 3.07], "O82": [4.31, 4.54, 2.39], "O84": [7.11, 8.86, 10.43], "O88": [6.43, 12.13, 3.87], "O89": [8.75, 6.36, 11.19], "O90": [9.65, 11.39, 9.69], "O91": [6.36, 10.56, 1.24], "O92": [0.68, 4.0, 0.13], "O94": [6.49, 6.78, 6.96], "O96": [9.46, 11.12, 3.22], "O99": [3.28, 0.91, 9.78], "O103": [5.67, 6.03, 9.67], "O104": [4.03, 4.82, 5.68], "C106": [7.02, 0.55, 4.6]}}, {"charge": "+1", "unpaired_electrons": 1, "carriers": "on or beside the defect", "formation_energy_in_r2scan_ev": 0.86, "correction_included_in_hse06_ev": 0.07, "bonds_of_the_added_C": "O at 1.35, O at 1.42 Å", "atoms_with_most_spin": [{"atom": "C106", "spin": 0.53}, {"atom": "O88", "spin": 0.14, "from_the_added_atom_angstrom": 1.4, "bonds": "C at 1.35, La at 2.48, La at 2.69, La at 3.08 Å"}], "other_minima": [{"uncorrected_energy_over_this_in_hse06_ev": 0.14, "unpaired_electrons": 1}], "unpaired_electrons_tried_in_either_method": [1], "starts": {"HSE06": 2, "r²SCAN": 33}, "largest_force_ev_per_angstrom": 0.016, "relaxed_positions_of_atoms_that_moved_over_0.15_angstrom": {"La1": [4.81, 6.12, 0.68], "La2": [3.2, 6.22, 3.96], "La4": [10.25, 8.92, 2.72], "La11": [7.42, 8.89, 0.0], "La14": [5.27, 11.71, 13.16], "La16": [6.15, 2.9, 1.44], "La22": [5.26, 3.06, 4.6], "La23": [7.67, 7.08, 9.11], "La24": [2.44, 2.89, 2.09], "La25": [2.3, 9.63, 0.43], "La27": [8.17, 12.07, 1.67], "La30": [11.22, 6.75, 11.17], "La36": [5.13, 8.62, 6.62], "La39": [11.68, 12.11, 2.23], "La42": [5.39, 9.34, 3.0], "O45": [7.0, 1.42, 3.41], "O46": [3.23, 7.46, 1.72], "O47": [4.16, 1.51, 2.99], "O50": [9.43, 9.84, 0.53], "O52": [6.66, 0.72, 0.45], "O61": [6.5, 7.53, 1.68], "O63": [3.23, 11.42, 6.03], "O64": [6.38, 3.62, 12.06], "O66": [10.64, 6.98, 1.14], "O70": [8.17, 4.66, 8.66], "O73": [3.63, 1.96, 0.21], "O74": [3.93, 10.73, 11.69], "O80": [7.17, 4.26, 3.08], "O82": [4.34, 4.51, 2.34], "O84": [7.1, 8.88, 10.46], "O88": [6.49, 12.11, 3.77], "O89": [8.75, 6.37, 11.23], "O91": [6.38, 10.61, 1.22], "O92": [0.72, 3.97, 0.15], "O96": [9.53, 11.1, 3.18], "O99": [3.3, 0.89, 9.76], "O103": [5.66, 6.05, 9.69], "O104": [4.06, 4.74, 5.68], "C106": [6.93, 0.69, 4.62]}}, {"charge": "0", "unpaired_electrons": 2, "carriers": "on or beside the defect", "formation_energy_in_r2scan_ev": 3.38, "bonds_of_the_added_C": "O at 1.29, La at 2.61 Å", "atoms_with_most_spin": [{"atom": "C106", "spin": 1.26}, {"atom": "O45", "spin": 0.3, "from_the_added_atom_angstrom": 1.3, "bonds": "C at 1.29, La at 2.54, La at 2.57, La at 2.70, La at 2.88 Å"}], "other_minima": [{"uncorrected_energy_over_this_in_hse06_ev": 0.38, "unpaired_electrons": 0}], "unpaired_electrons_tried_in_either_method": [0, 2], "starts": {"HSE06": 4, "r²SCAN": 43}, "largest_force_ev_per_angstrom": 0.033, "relaxed_positions_of_atoms_that_moved_over_0.15_angstrom": {"La1": [4.76, 6.33, 0.67], "La2": [3.11, 6.14, 4.03], "La11": [7.16, 8.93, 0.01], "La14": [5.33, 11.71, 13.23], "La16": [6.07, 2.96, 1.36], "La20": [3.01, 0.14, 4.72], "La22": [5.19, 3.1, 4.56], "La23": [7.7, 7.11, 9.06], "La24": [2.45, 2.92, 2.03], "La27": [8.35, 12.06, 1.66], "La34": [8.65, 2.95, 4.39], "La36": [5.14, 8.63, 6.57], "La38": [1.17, 6.19, 0.84], "O45": [6.92, 1.29, 3.54], "O46": [3.03, 7.27, 1.95], "O47": [4.12, 1.46, 3.04], "O50": [9.35, 9.9, 0.52], "O59": [6.93, 3.26, 6.1], "O63": [3.24, 11.51, 6.08], "O65": [1.57, 2.01, 4.89], "O66": [10.59, 6.95, 1.1], "O67": [4.1, 1.72, 6.21], "O70": [8.18, 4.65, 8.64], "O80": [7.13, 4.14, 3.1], "O82": [4.3, 4.44, 2.51], "O84": [7.26, 8.97, 10.35], "O87": [9.83, 0.27, 0.82], "O88": [6.49, 10.74, 1.53], "O91": [4.75, 8.62, 0.28], "O92": [0.76, 3.93, 0.21], "O94": [6.5, 6.83, 6.89], "O96": [9.64, 11.08, 3.2], "O99": [3.31, 0.96, 9.78], "O103": [5.67, 6.08, 9.57], "C106": [7.05, 0.51, 4.56]}}, {"charge": "−1", "unpaired_electrons": 1, "carriers": "on or beside the defect", "formation_energy_in_r2scan_ev": 5.98, "correction_included_in_hse06_ev": 0.02, "bonds_of_the_added_C": "O at 1.37, La at 2.44 Å", "atoms_with_most_spin": [{"atom": "C106", "spin": 0.67}, {"atom": "O45", "spin": 0.13, "from_the_added_atom_angstrom": 1.4, "bonds": "C at 1.37, La at 2.41, La at 2.43, La at 2.61, La at 2.90 Å"}], "unpaired_electrons_tried_in_either_method": [1, 3], "starts": {"HSE06": 2, "r²SCAN": 38}, "largest_force_ev_per_angstrom": 0.033, "relaxed_positions_of_atoms_that_moved_over_0.15_angstrom": {"La1": [4.79, 6.36, 0.66], "La2": [3.13, 6.13, 4.04], "La9": [11.27, 1.12, 5.71], "La11": [7.2, 8.94, 0.01], "La14": [5.33, 11.71, 13.22], "La16": [6.09, 2.98, 1.39], "La20": [2.99, 0.12, 4.72], "La22": [5.21, 3.08, 4.57], "La23": [7.68, 7.11, 9.07], "La24": [2.46, 2.91, 2.04], "La27": [8.26, 12.25, 1.8], "O45": [7.0, 1.42, 3.65], "O46": [3.06, 7.25, 1.96], "O47": [4.14, 1.44, 3.05], "O50": [9.55, 9.53, 0.29], "O63": [3.26, 11.49, 6.07], "O65": [1.55, 1.98, 4.92], "O80": [7.13, 4.22, 3.11], "O82": [4.31, 4.42, 2.53], "O84": [7.26, 8.97, 10.37], "O88": [6.54, 10.75, 1.51], "O91": [4.76, 8.63, 0.27], "O94": [6.5, 6.85, 6.89], "O99": [3.32, 0.94, 9.79], "O103": [5.65, 6.09, 9.58], "C106": [7.32, 0.59, 4.7]}}, {"charge": "−2", "unpaired_electrons": 0, "carriers": "on or beside the defect", "formation_energy_in_r2scan_ev": 8.79, "correction_included_in_hse06_ev": 0.13, "bonds_of_the_added_C": "O at 1.48, La at 2.40, La at 2.54 Å", "other_minima": [{"uncorrected_energy_over_this_in_hse06_ev": 0.06, "unpaired_electrons": 0}], "unpaired_electrons_tried_in_either_method": [0, 2], "starts": {"HSE06": 3, "r²SCAN": 41}, "largest_force_ev_per_angstrom": 0.012, "relaxed_positions_of_atoms_that_moved_over_0.15_angstrom": {"La1": [4.82, 6.34, 0.65], "La9": [11.24, 1.09, 5.67], "La11": [7.22, 8.96, 0.02], "La14": [5.35, 11.72, 13.23], "La16": [6.13, 3.0, 1.46], "La20": [2.96, 0.06, 4.73], "La23": [7.69, 7.11, 9.07], "La24": [2.48, 2.9, 2.03], "La27": [8.26, 12.32, 1.83], "O44": [10.29, 1.35, 3.53], "O45": [6.97, 1.52, 3.47], "O46": [3.1, 7.22, 1.98], "O47": [4.06, 1.38, 3.06], "O50": [9.6, 9.48, 0.24], "O52": [6.67, 0.79, 0.48], "O65": [1.51, 1.93, 4.96], "O74": [4.03, 10.86, 11.7], "O76": [3.53, 4.85, 11.77], "O80": [7.19, 4.29, 3.1], "O82": [4.33, 4.38, 2.5], "O83": [9.53, 6.94, 3.79], "O84": [7.25, 8.95, 10.38], "O87": [9.83, 0.21, 0.84], "O88": [6.55, 10.75, 1.5], "O91": [4.77, 8.61, 0.25], "O93": [3.38, 4.06, 8.92], "O94": [6.49, 6.86, 6.88], "O96": [9.7, 11.04, 3.0], "O99": [3.36, 0.91, 9.78], "O102": [7.02, -0.31, 7.9], "O103": [5.65, 6.09, 9.57], "C106": [7.18, 0.64, 4.64]}}, {"charge": "−3", "unpaired_electrons": 1, "carriers": "on or beside the defect", "lowest_of_the_charges_tried_at_fermi_levels": "above 3.47 eV and below 3.71 eV", "formation_energy_in_r2scan_ev": 11.38, "correction_included_in_hse06_ev": 0.36, "bonds_of_the_added_C": "La at 2.39, La at 2.61, La at 2.63, La at 2.81, La at 3.00 Å", "atoms_with_most_spin": [{"atom": "C106", "spin": 0.78}], "unpaired_electrons_tried_in_either_method": [1], "starts": {"HSE06": 1, "r²SCAN": 38}, "largest_force_ev_per_angstrom": 0.037, "relaxed_positions_of_atoms_that_moved_over_0.15_angstrom": {"La3": [11.13, 0.71, 9.48], "La8": [8.68, 5.73, 1.98], "La9": [11.25, 1.09, 5.74], "La14": [5.54, 11.89, 12.88], "La15": [8.6, 0.62, 11.86], "La16": [5.97, 3.39, 1.49], "La18": [8.19, 11.17, 5.34], "La22": [5.28, 2.74, 4.68], "La27": [8.22, 12.61, 2.22], "La34": [8.68, 3.13, 4.56], "O45": [6.81, 1.33, 1.44], "O46": [3.39, 7.04, 1.82], "O47": [4.12, 1.22, 3.06], "O52": [6.11, 0.29, -0.98], "O53": [2.02, 7.28, 11.52], "O55": [5.93, 2.36, 8.85], "O57": [3.44, 10.56, 2.57], "O62": [8.18, 9.18, 7.7], "O65": [1.55, 1.96, 4.81], "O68": [8.54, 3.6, 0.55], "O73": [3.79, 2.21, 0.35], "O74": [3.87, 10.95, 11.69], "O80": [7.2, 4.3, 3.23], "O81": [4.9, 10.45, 8.13], "O82": [4.27, 4.1, 2.92], "O84": [7.35, 8.95, 10.46], "O88": [6.62, 10.93, 1.58], "O97": [9.12, 1.95, 9.84], "O98": [11.88, 1.51, 11.51], "O99": [3.29, 0.96, 9.8], "C106": [7.39, 0.89, 4.97]}}, {"charge": "−4", "unpaired_electrons": 0, "carriers": "on or beside the defect", "lowest_of_the_charges_tried_at_fermi_levels": "above 3.71 eV", "formation_energy_in_r2scan_ev": 14.38, "correction_included_in_hse06_ev": 0.74, "bonds_of_the_added_C": "La at 2.45, La at 2.47, La at 2.52, La at 2.74, La at 2.92 Å", "unpaired_electrons_tried_in_either_method": [0], "starts": {"HSE06": 1, "r²SCAN": 43}, "largest_force_ev_per_angstrom": 0.031, "relaxed_positions_of_atoms_that_moved_over_0.15_angstrom": {"La3": [11.1, 0.72, 9.47], "La9": [11.23, 1.08, 5.72], "La14": [5.54, 11.88, 12.9], "La15": [8.59, 0.63, 11.86], "La16": [5.95, 3.38, 1.52], "La18": [8.15, 11.32, 5.36], "La22": [5.35, 2.64, 4.75], "La27": [8.23, 12.56, 2.19], "La33": [7.04, 10.75, 9.18], "O45": [6.81, 1.32, 1.44], "O46": [3.41, 6.98, 1.83], "O47": [4.13, 1.17, 3.08], "O52": [6.11, 0.26, -0.96], "O53": [2.02, 7.26, 11.52], "O55": [5.89, 2.39, 8.83], "O57": [3.43, 10.54, 2.57], "O59": [6.94, 3.54, 6.27], "O62": [8.21, 9.14, 7.75], "O65": [1.55, 1.94, 4.8], "O68": [8.56, 3.59, 0.55], "O73": [3.82, 2.22, 0.37], "O74": [3.87, 10.95, 11.69], "O80": [7.22, 4.3, 3.22], "O82": [4.28, 4.04, 2.98], "O84": [7.34, 8.92, 10.49], "O88": [6.6, 10.89, 1.59], "O93": [3.34, 4.05, 8.88], "O96": [9.71, 11.01, 3.01], "O97": [9.11, 1.95, 9.85], "O98": [11.9, 1.51, 11.49], "O99": [3.31, 0.95, 9.82], "O102": [6.96, -0.36, 7.93], "C106": [7.46, 0.9, 5.0]}}]}